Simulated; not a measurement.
{"formula": "Zr2Pt2GaBi", "space_group": "I-42d", "property": "elastic stiffness", "method": {"name": "r²SCAN, from the stresses under strains of about 1% with the atoms relaxed, at 0 K", "program": "dft", "known_error": "In our tests of r²SCAN on semiconductors and insulators without moments, the bulk modulus was typically 6% from the measured one (167 crystals), and the shear modulus 4%, mostly too high (57)."}, "notes": ["The constants are the independent ones, in Voigt's notation, with x along a and y in the plane of a and b.", "The first three moduli are a polycrystal's, as Hill's means of Reuss's and Voigt's bounds, and they give the sound speeds and the Debye temperature. The hydrostatic bulk modulus is a single crystal's, in the limit of zero pressure. The minimum conductivity is Cahill's estimate of what vibrations alone would carry in the same solid fully disordered, at high temperature, and isn't the crystal's.", "An elastically stable crystal can still have unstable vibrations.", "The values leave out spin–orbit coupling.", "The remaining notes are on the crystal's structure and ground state.", "In an intermetallic compound, boride, carbide or silicide of a transition metal, the gap in r²SCAN can be too wide as well as too narrow.", "With spin–orbit coupling a gap in r²SCAN is usually too narrow, so it needn't be nearer the real one than the gap without."], "structure": {"cell": {"a": 6.359, "c": 12.672}, "sites": [["Zr", "8c", 0, 0, 0.2442], ["Pt", "8d", 0.2343, 0.25, 0.125], ["Ga", "4a", 0, 0, 0], ["Bi", "4b", 0, 0, 0.5]], "relaxed_in": "r²SCAN", "starting_structure": "a calculated one from the Open Quantum Materials Database"}, "values": {"bulk_modulus_GPa": 136, "shear_modulus_GPa": 59.0, "young_modulus_GPa": 155, "poisson_ratio": 0.31, "elastically_stable": true, "elastic_constants_GPa": {"C11": 202, "C12": 105, "C13": 103, "C33": 201, "C44": 66.7, "C66": 66.7}, "density_g_per_cm3": 11.0, "hydrostatic_bulk_modulus_GPa": 136, "bulk_modulus_bounds_GPa": [136, 136], "shear_modulus_bounds_GPa": [58.3, 59.6], "universal_anisotropy_index": 0.11, "bulk_over_shear_modulus": 2.31, "young_moduli_along_x_y_z_GPa": [131, 131, 132], "linear_compressibilities_along_x_y_z_per_TPa": [2.42, 2.42, 2.5], "longitudinal_sound_speed_km_per_s": 4.41, "transverse_sound_speed_km_per_s": 2.31, "mean_sound_speed_km_per_s": 2.59, "debye_temperature_K": 278, "minimum_lattice_thermal_conductivity_W_per_m_K": 0.65}, "ground_state": {"method": "r²SCAN", "program": "dft", "energy_above_hull_meV_per_atom": 0, "magnetic_order": "none"}, "run_times": {"this_property": ["r²SCAN relaxation in a fixed cell for the elastic constants, 4 runs (12 atoms, 75 k-points, 4 steps): 18 to 24 s each on 16 vCPUs (AMD EPYC), summing to 82 s."]}}